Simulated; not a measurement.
{"formula": "V11Ir", "space_group": "Immm", "property": "optical response and colour of a metal", "method": {"name": "r²SCAN", "program": "dft", "known_error": "In our tests on 21 metals, its reflectance near 633 nm missed the measured one by 4 percentage points in the median, but by 19 to 28 in copper, TiN and AuAl₂, and in an earlier test by 38 in VN."}, "notes": ["The spectrum is that of independent particles, without local fields or spin–orbit coupling. The free electrons' damping isn't calculated, but taken as 0.1 eV. The transitions between bands are smeared by 0.1 eV, and their lifetimes, which would smooth peaks and dips, are left out.", "A reflectance is a flat surface's at normal incidence, and the colour is that of its mirror reflection in daylight. They and ε are means over polarisations. The film is free-standing and has that mean ε, and the sunlight is AM1.5G. The sphere is far smaller than the wavelength, and a value for a range is a mean over photon energy. The dip is the lowest clear local minimum from 390 to 750 nm, and its place is only rough.", "The lowest plasmon is taken as the first energy at which ε₁ rises through zero with an ε₂ under 2, or under 5 if that zero is sharp. The strongest peak of energy loss can lie far higher. Over 8 eV ε₁ often grazes zero, so the plasmon can be many eV wide, and another zero could have counted. Its energy hasn't been tested against measurement."], "values": {"unscreened_plasma_energy_of_free_electrons_eV": 5.7, "least_unscreened_plasma_energy_over_polarisations_eV": 5.17, "polarisation_of_plasmon_and_onset": "along b", "lowest_plasmon_eV": 10.67, "interband_onset_eV": null, "reflectance_percent": {"450 nm": 54, "550 nm": 57, "633 nm": 58, "650 nm": 58}, "permittivity_at_633_nm": {"ε1": 0.8, "ε2": 27}, "dip_in_reflectance": {"wavelength_nm": 430, "reflectance_percent": 53}, "interband_ε2": {"0.5 eV": 69, "0.75 eV": 29, "1 eV": 25, "1.25 eV": 25, "1.5 eV": 29, "2 eV": 26, "3 eV": 23, "5 eV": 8.5}, "colour_CIELAB": {"L*": 80, "a*": 0, "b*": 3, "C*": 3}, "sunlight_absorbed_by_an_opaque_piece_percent": 36, "daylight_through_a_10_nm_film_percent": 17, "width_of_hyperbolic_range_eV": 0.0, "absorption_of_a_small_sphere_in_water_um2_per_um3": {"400 to 700 nm": 10, "700 to 1350 nm": 4.7}, "mean_interband_ε2_from_800_to_2500_nm": 31}, "structure": {"cell": {"a": 4.243, "b": 5.963, "c": 12.542}, "sites": [["V", "2a", 0, 0, 0], ["V", "4h", 0, 0.2542, 0.5], ["V", "4i", 0, 0, 0.3315], ["V", "4j", 0.5, 0, 0.1653], ["V", "8l", 0, 0.2477, 0.1682], ["Ir", "2d", 0.5, 0, 0.5]], "relaxed_in": "r²SCAN", "starting_structure": "a guess, made by putting other elements into another crystal's structure, and relaxing or resizing it with learned potentials"}, "ground_state": {"method": "r²SCAN", "program": "dft", "energy_above_hull_meV_per_atom": 0, "magnetic_order": "none"}, "notes_on_the_results": {"notes": ["The free electrons' plasma energy is 5.70 eV (5.2 along a, 6.4 along b and 5.4 along c). The plasmon is given for light polarised along b, where the crystal conducts best. That polarisation's ε₁ first rises through zero at 1.43 eV, but with an ε₂ of 30 that is too damped to count as a plasmon. The lowest zero that is sharp, or has little loss, is the plasmon at 10.67 eV.", "Up to 8 eV, the mean ε₂ of the transitions between bands has a local peak of 30 at 3.6 eV. For light polarised along b, the ε₂ of the transitions between bands is already over 1 at 0.3 eV, the lowest energy that is looked at, so no onset is given. A clear window, in which it stays under 1 just above the plasmon, is looked for only where the plasmon lies under 5 eV.", "The absorption of a small sphere of it in water has no strong, clear peak between 0.5 and 5 eV, but rises to 42 μm² per μm³ by 5 eV. The sphere's plasmon needs ε₁ near −3.5 and a small ε₂.", "From 1.44 eV to 1.94 eV, ε₁ is negative for one polarisation and positive for another, and that is the widest of several such stretches. But to count as hyperbolic it has to be larger in size than ε₂ in both, and no such range is 0.05 eV wide. Within that stretch it comes nearest at 1.82 eV, where ε is 1.5 + 27i along a, −1.5 + 28i along b and 0.32 + 28i along c."]}, "run_times": {"this_property": ["r²SCAN single point with independent-particle optics (12 atoms, 432 k-points, 110 empty bands): 40 min on 4 vCPUs (AMD EPYC)."]}}